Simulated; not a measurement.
{"material": "monolayer WSSe (S side down) on In(101)", "family": "contacts to monolayer semiconductors", "design": {"channel": "S-down-WSSe", "contact": "In", "face": null}, "system": "monolayer WSSe (S side down) on In(101)", "channel": "WSSe (S side down)", "contact": "In", "contact_structure": "body-centred tetragonal", "contact_face": "(101)", "method": "One unstrained sheet on a slab of the contact, relaxed in r²SCAN+rVV10 by our DFT code, with 0.1 eV of Gaussian smearing, from a structure that the learned potential PET-MAD had chosen and relaxed. The Fermi level and the electrostatic potential are from r²SCAN+rVV10 single points in our DFT code. The work of separation is from r²SCAN+rVV10 single points on the whole and its two parts, in our DFT code. The free sheet's HSE06 band edges, from our DFT code, with corrections for spin–orbit coupling and the k-mesh from r²SCAN+rVV10 in VASP 6.6.1 (our patched build), are placed by the electrostatic potential at the sheet's innermost atoms. The values are the cells' weighted mean. The sheet can shift the work function even of this contact's underside, so that is taken from a single point on each bare slab, with the contact's atoms left in place, in r²SCAN+rVV10 in our DFT code. The change in the vacuum level is counted from that bare underside too, so it includes any change that the sheet makes by moving the contact's top atoms.", "check_against_measurements": {"summary": "Against published spectra of 18 monolayers on clean conductors (such as those of Bruix et al.), hole barriers were 0.20 eV off (root mean square, and 0.64 at worst), and the change from one channel to another 0.13 eV off, while three monolayer transistors' electron barriers (Xing et al. and Liu et al.) were 0.16 to 0.63 eV under the calculated ones. The change from one contact to another is much less sure: in those spectra it was 0.23 eV off, no better than predicting no change (0.20), and in devices, mostly of thicker flakes that were calculated as one sheet, it was 0.34 eV off against 0.42, a gain that rests on one laboratory's series, with only 5 of 14 large calculated changes measured at half their size or more. One more measured contact gave no result, as its relaxation didn't settle. A later comparison, with one spectrum each of MoSSe, WSSe, PtTe₂, phosphorene, arsenene and PbI₂ (such as that of Sakano et al.), was worse: their hole barriers were 0.38 eV off (0.73 for phosphorene), and a change of channel 0.41 eV, against 0.73 for predicting none. Beyond those, only the dichalcogenides of Mo and W, PtSe₂, InSe and GaSe were compared. The other properties, the metallic compounds and most of the other contacts weren't.", "properties": {"electron barrier": {"bar": "missed, with an error of 0.23 eV in a change of contact in spectra, against 0.20 for predicting no change, though it met the bar in devices and, over all the spectra, for a change of channel", "least_change_taken_as_resolved": "0.45 eV"}, "hole barrier": {"bar": "missed, with an error of 0.23 eV in a change of contact in spectra, against 0.20 for predicting no change, though it met the bar in devices and, over all the spectra, for a change of channel", "least_change_taken_as_resolved": "0.45 eV"}}, "failed": {"a barrier's change between two contacts, against spectra": "an error in a change of 0.23 eV, against a bar of 0.40 and 0.20 for predicting no change, though it beat that against devices"}}, "limits": "This is an ideal, clean and static contact to an undoped sheet, unlike a metal that is evaporated straight onto one. The free sheet's edges are moved rigidly, which leaves out the contact's screening of the gap and the mixing of their states. Barriers read from transistors can be far lower. Only pure Fe, Co and Ni have spin, and no charge density wave is looked for, though a contact's free top layer can relax into one. A thin slab's work function and the change in its vacuum level swing with its thickness, and the sheet can settle differently on each slab. Here the two slabs' changes are 0.17 eV apart (4.4% of the work function).", "notes": ["its edges are moved with the potential at its middle, so once carriers enter a band that lies on one side, the barriers can be off by about 0.3 eV"], "caution": "Some of these results are doubtful; see the notes after them.", "definitions": "The electron barrier is the sheet's conduction edge less the Fermi level, and the hole barrier the Fermi level less its valence edge. The spacing is between the two facing planes of atoms. The work of separation parts the two without letting either relax.", "free_sheet": {"structure": "Janus 2H", "lattice_A": [3.233, 3.233], "ionisation_energy_eV": 5.964, "electron_affinity_eV": 4.034}, "values": {"electron_barrier_eV": 0.184, "hole_barrier_eV": 1.746, "work_function_of_slab_underside_eV": 3.925, "vacuum_level_change_on_adding_sheet_eV": -0.384, "rigid_work_of_separation_J_per_m2": 0.424, "spacing_between_outer_planes_A": 3.16}, "cells": [{"contact_thickness": "4 planes", "contact_strains": [0.0154, -0.0003], "area_A2": 144.83, "weight": 0.5, "values": {"electron_barrier_eV": 0.199, "hole_barrier_eV": 1.731, "work_function_of_slab_underside_eV": 3.854, "vacuum_level_change_on_adding_sheet_eV": -0.297, "rigid_work_of_separation_J_per_m2": 0.449, "spacing_between_outer_planes_A": 3.164}, "largest_force_eV_per_A": 0.032, "structure_from_learned_potential": {"cell_A": [[-1.616, 8.4, 0.0], [-16.165, -5.6, 0.0], [0.0, 0.0, 28.428]], "symbols": ["W", "S", "Se", "W", "S", "Se", "W", "S", "Se", "W", "S", "Se", "W", "S", "Se", "W", "S", "Se", "W", "S", "Se", "W", "S", "Se", "W", "S", "Se", "W", "S", "Se", "W", "S", "Se", "W", "S", "Se", "W", "S", "Se", "W", "S", "Se", "W", "S", "Se", "W", "S", "Se", "In", "In", "In", "In", "In", "In", "In", "In", "In", "In", "In", "In", "In", "In", "In", "In", "In", "In", "In", "In", "In", "In", "In", "In", "In", "In", "In", "In", "In", "In", "In", "In", "In", "In", "In", "In", "In", "In", "In", "In", "In", "In", "In", "In", "In", "In", "In", "In", "In", "In", "In", "In", "In", "In", "In", "In", "In", "In", "In", "In"], "positions_A": [[-32.562, -0.122, 19.706], [-32.562, 1.737, 18.161], [-32.557, 1.736, 21.407], [-34.172, 2.665, 19.71], [-34.181, 4.533, 18.191], [-34.171, 4.535, 21.412], [-29.328, -0.127, 19.708], [-29.325, 1.739, 18.185], [-29.332, 1.736, 21.41], [-30.949, 2.668, 19.702], [-30.944, 4.538, 18.183], [-30.946, 4.536, 21.407], [-32.56, 5.472, 19.705], [-32.559, 7.341, 18.185], [-32.561, 7.338, 21.406], [-26.095, -0.129, 19.714], [-26.089, 1.736, 18.191], [-26.098, 1.734, 21.42], [-27.71, 2.668, 19.713], [-27.707, 4.533, 18.2], [-27.716, 4.534, 21.417], [-29.33, 5.471, 19.709], [-29.324, 7.336, 18.191], [-29.332, 7.335, 21.413], [-24.478, 2.668, 19.725], [-24.472, 4.536, 18.205], [-24.479, 4.534, 21.425], [-26.093, 5.471, 19.718], [-26.092, 7.335, 18.196], [-26.098, 7.335, 21.422], [-21.244, 2.668, 19.726], [-21.247, 4.534, 18.206], [-21.241, 4.535, 21.428], [-22.86, 5.47, 19.727], [-22.858, 7.333, 18.203], [-22.859, 7.336, 21.427], [-24.478, 8.268, 19.722], [-24.475, 10.133, 18.201], [-24.478, 10.133, 21.427], [-18.011, 2.67, 19.716], [-18.015, 4.531, 18.192], [-18.005, 4.537, 21.414], [-19.628, 5.468, 19.718], [-19.628, 7.331, 18.197], [-19.622, 7.335, 21.42], [-21.243, 8.267, 19.721], [-21.247, 10.133, 18.205], [-21.239, 10.135, 21.424], [-12.939, -3.582, 15.201], [-15.974, -3.972, 15.197], [-11.408, 4.301, 15.2], [-11.864, -0.739, 15.133], [-16.626, 1.423, 15.188], [-6.464, -4.003, 15.159], [-8.617, -1.241, 15.123], [-13.598, 1.834, 15.158], [-5.244, -1.148, 15.162], [-6.659, 1.596, 15.241], [-9.826, 1.667, 15.338], [-1.953, -0.871, 15.291], [-3.504, 1.759, 15.218], [-4.814, 4.64, 15.19], [-1.542, 4.179, 15.186], [-12.809, 3.646, 12.319], [-13.887, -2.7, 12.319], [-9.576, 4.766, 12.319], [-10.654, -1.58, 12.319], [-13.348, 0.473, 12.319], [-6.343, 5.886, 12.319], [-7.421, -0.46, 12.319], [-10.115, 1.593, 12.319], [-3.11, 7.006, 12.319], [-4.188, 0.659, 12.319], [-6.882, 2.713, 12.319], [-16.042, 2.526, 12.319], [-0.955, 1.779, 12.319], [-3.649, 3.833, 12.319], [-16.581, -0.647, 12.319], [-11.07, 3.372, 9.693], [-12.148, -2.974, 9.693], [-7.837, 4.492, 9.693], [-8.915, -1.854, 9.693], [-11.609, 0.199, 9.693], [-4.604, 5.612, 9.693], [-5.682, -0.734, 9.693], [-8.376, 1.319, 9.693], [-1.371, 6.732, 9.693], [-2.449, 0.386, 9.693], [-5.143, 2.439, 9.693], [-14.303, 2.252, 9.693], [-15.381, -4.094, 9.693], [-1.91, 3.559, 9.693], [-14.842, -0.921, 9.693], [-9.331, 3.098, 7.0], [-10.408, -3.248, 7.0], [-6.098, 4.218, 7.0], [-7.176, -2.128, 7.0], [-9.87, -0.075, 7.0], [-2.865, 5.338, 7.0], [-3.942, -1.008, 7.0], [-6.637, 1.045, 7.0], [-15.797, 0.858, 7.0], [-0.71, 0.112, 7.0], [-3.404, 2.165, 7.0], [-12.564, 1.978, 7.0], [-13.641, -4.368, 7.0], [-16.336, -2.315, 7.0], [-13.103, -1.195, 7.0]]}, "structure_after_dft": {"cell_A": [[-1.616, 8.4, 0.0], [-16.165, -5.6, 0.0], [0.0, 0.0, 28.428]], "symbols": ["W", "S", "Se", "W", "S", "Se", "W", "S", "Se", "W", "S", "Se", "W", "S", "Se", "W", "S", "Se", "W", "S", "Se", "W", "S", "Se", "W", "S", "Se", "W", "S", "Se", "W", "S", "Se", "W", "S", "Se", "W", "S", "Se", "W", "S", "Se", "W", "S", "Se", "W", "S", "Se", "In", "In", "In", "In", "In", "In", "In", "In", "In", "In", "In", "In", "In", "In", "In", "In", "In", "In", "In", "In", "In", "In", "In", "In", "In", "In", "In", "In", "In", "In", "In", "In", "In", "In", "In", "In", "In", "In", "In", "In", "In", "In", "In", "In", "In", "In", "In", "In", "In", "In", "In", "In", "In", "In", "In", "In", "In", "In", "In", "In"], "positions_A": [[-32.56, -0.132, 19.761], [-32.561, 1.732, 18.216], [-32.557, 1.732, 21.461], [-34.175, 2.664, 19.762], [-34.179, 4.534, 18.238], [-34.171, 4.529, 21.47], [-29.326, -0.133, 19.768], [-29.321, 1.733, 18.233], [-29.331, 1.733, 21.468], [-30.943, 2.663, 19.759], [-30.941, 4.535, 18.237], [-30.946, 4.528, 21.467], [-32.56, 5.467, 19.768], [-32.558, 7.333, 18.236], [-32.561, 7.334, 21.466], [-26.095, -0.134, 19.774], [-26.091, 1.735, 18.243], [-26.096, 1.733, 21.476], [-27.711, 2.667, 19.773], [-27.71, 4.534, 18.245], [-27.713, 4.532, 21.477], [-29.327, 5.467, 19.774], [-29.324, 7.333, 18.24], [-29.33, 7.334, 21.474], [-24.476, 2.667, 19.778], [-24.477, 4.535, 18.25], [-24.479, 4.532, 21.481], [-26.095, 5.466, 19.779], [-26.092, 7.333, 18.247], [-26.096, 7.334, 21.479], [-21.243, 2.663, 19.781], [-21.247, 4.53, 18.25], [-21.241, 4.533, 21.48], [-22.861, 5.466, 19.782], [-22.859, 7.331, 18.25], [-22.859, 7.332, 21.483], [-24.476, 8.265, 19.78], [-24.475, 10.13, 18.248], [-24.477, 10.132, 21.481], [-18.011, 2.664, 19.778], [-18.016, 4.528, 18.242], [-18.005, 4.535, 21.473], [-19.627, 5.465, 19.775], [-19.633, 7.332, 18.239], [-19.62, 7.333, 21.475], [-21.243, 8.266, 19.781], [-21.244, 10.129, 18.249], [-21.241, 10.132, 21.483], [-13.124, -3.68, 15.098], [-16.182, -4.113, 15.125], [-11.519, 4.533, 15.04], [-11.906, -0.876, 15.014], [-16.509, 1.411, 15.087], [-6.566, -3.909, 15.021], [-8.642, -1.044, 15.022], [-13.417, 1.845, 15.049], [-5.269, -1.076, 15.028], [-6.72, 1.672, 15.107], [-10.023, 1.792, 15.225], [-1.966, -1.06, 15.195], [-3.444, 1.692, 15.063], [-4.915, 4.523, 15.044], [-1.543, 4.198, 15.042], [-12.809, 3.646, 12.257], [-13.887, -2.7, 12.257], [-9.576, 4.766, 12.257], [-10.654, -1.58, 12.257], [-13.348, 0.473, 12.257], [-6.343, 5.886, 12.257], [-7.421, -0.46, 12.257], [-10.115, 1.593, 12.257], [-3.11, 7.006, 12.257], [-4.188, 0.659, 12.257], [-6.882, 2.713, 12.257], [-16.042, 2.526, 12.257], [-0.955, 1.779, 12.257], [-3.649, 3.833, 12.257], [-16.581, -0.647, 12.257], [-11.07, 3.372, 9.679], [-12.148, -2.974, 9.679], [-7.837, 4.492, 9.679], [-8.915, -1.854, 9.679], [-11.609, 0.199, 9.679], [-4.604, 5.612, 9.679], [-5.682, -0.734, 9.679], [-8.376, 1.319, 9.679], [-1.371, 6.732, 9.679], [-2.449, 0.386, 9.679], [-5.143, 2.439, 9.679], [-14.303, 2.252, 9.679], [-15.381, -4.094, 9.679], [-1.91, 3.559, 9.679], [-14.842, -0.921, 9.679], [-9.331, 3.098, 7.03], [-10.408, -3.248, 7.03], [-6.098, 4.218, 7.03], [-7.176, -2.128, 7.03], [-9.87, -0.075, 7.03], [-2.865, 5.338, 7.03], [-3.942, -1.008, 7.03], [-6.637, 1.045, 7.03], [-15.797, 0.858, 7.03], [-0.71, 0.112, 7.03], [-3.404, 2.165, 7.03], [-12.564, 1.978, 7.03], [-13.641, -4.368, 7.03], [-16.336, -2.315, 7.03], [-13.103, -1.195, 7.03]]}}, {"contact_thickness": "5 planes", "contact_strains": [0.0154, -0.0003], "area_A2": 144.83, "weight": 0.5, "values": {"electron_barrier_eV": 0.169, "hole_barrier_eV": 1.761, "work_function_of_slab_underside_eV": 3.996, "vacuum_level_change_on_adding_sheet_eV": -0.471, "rigid_work_of_separation_J_per_m2": 0.399, "spacing_between_outer_planes_A": 3.156}, "largest_force_eV_per_A": 0.029, "structure_from_learned_potential": {"cell_A": [[-1.616, 8.4, 0.0], [-16.165, -5.6, 0.0], [0.0, 0.0, 31.095]], "symbols": ["W", "S", "Se", "W", "S", "Se", "W", "S", "Se", "W", "S", "Se", "W", "S", "Se", "W", "S", "Se", "W", "S", "Se", "W", "S", "Se", "W", "S", "Se", "W", "S", "Se", "W", "S", "Se", "W", "S", "Se", "W", "S", "Se", "W", "S", "Se", "W", "S", "Se", "W", "S", "Se", "In", "In", "In", "In", "In", "In", "In", "In", "In", "In", "In", "In", "In", "In", "In", "In", "In", "In", "In", "In", "In", "In", "In", "In", "In", "In", "In", "In", "In", "In", "In", "In", "In", "In", "In", "In", "In", "In", "In", "In", "In", "In", "In", "In", "In", "In", "In", "In", "In", "In", "In", "In", "In", "In", "In", "In", "In", "In", "In", "In", "In", "In", "In", "In", "In", "In", "In", "In", "In", "In", "In", "In", "In", "In", "In"], "positions_A": [[-32.542, -0.162, 22.374], [-32.543, 1.697, 20.828], [-32.537, 1.697, 24.076], [-34.152, 2.626, 22.378], [-34.162, 4.493, 20.859], [-34.152, 4.495, 24.08], [-29.31, -0.168, 22.375], [-29.307, 1.699, 20.852], [-29.312, 1.697, 24.076], [-30.931, 2.628, 22.37], [-30.926, 4.498, 20.852], [-30.926, 4.496, 24.074], [-32.542, 5.431, 22.374], [-32.541, 7.301, 20.854], [-32.542, 7.297, 24.074], [-26.075, -0.169, 22.378], [-26.071, 1.696, 20.854], [-26.079, 1.694, 24.084], [-27.691, 2.627, 22.378], [-27.687, 4.493, 20.865], [-27.695, 4.494, 24.081], [-29.31, 5.43, 22.374], [-29.307, 7.296, 20.857], [-29.311, 7.295, 24.078], [-24.459, 2.627, 22.387], [-24.452, 4.496, 20.87], [-24.461, 4.493, 24.091], [-26.074, 5.431, 22.382], [-26.072, 7.295, 20.859], [-26.078, 7.295, 24.085], [-21.226, 2.629, 22.392], [-21.226, 4.494, 20.874], [-21.222, 4.495, 24.095], [-22.841, 5.429, 22.394], [-22.839, 7.293, 20.869], [-22.842, 7.296, 24.094], [-24.458, 8.228, 22.389], [-24.455, 10.094, 20.866], [-24.46, 10.094, 24.092], [-17.992, 2.629, 22.384], [-17.995, 4.492, 20.859], [-17.985, 4.497, 24.084], [-19.608, 5.428, 22.386], [-19.609, 7.29, 20.866], [-19.602, 7.296, 24.087], [-21.226, 8.228, 22.39], [-21.227, 10.094, 20.871], [-21.221, 10.096, 24.093], [-12.908, -3.599, 17.87], [-15.948, -4.0, 17.858], [-11.382, 4.233, 17.871], [-11.852, -0.749, 17.804], [-16.581, 1.403, 17.862], [-6.459, -4.01, 17.828], [-8.613, -1.3, 17.787], [-13.557, 1.816, 17.85], [-5.24, -1.147, 17.823], [-6.583, 1.623, 17.913], [-9.743, 1.62, 18.005], [-1.921, -0.924, 17.961], [-3.432, 1.735, 17.884], [-4.813, 4.614, 17.865], [-1.531, 4.175, 17.866], [-12.809, 3.646, 14.984], [-13.887, -2.7, 14.984], [-9.576, 4.766, 14.984], [-10.654, -1.58, 14.984], [-13.348, 0.473, 14.984], [-6.343, 5.886, 14.984], [-7.421, -0.46, 14.984], [-10.115, 1.593, 14.984], [-3.11, 7.006, 14.984], [-4.188, 0.659, 14.984], [-6.882, 2.713, 14.984], [-16.042, 2.526, 14.984], [-0.955, 1.779, 14.984], [-3.649, 3.833, 14.984], [-16.581, -0.647, 14.984], [-11.07, 3.372, 12.328], [-12.148, -2.974, 12.328], [-7.837, 4.492, 12.328], [-8.915, -1.854, 12.328], [-11.609, 0.199, 12.328], [-4.604, 5.612, 12.328], [-5.682, -0.734, 12.328], [-8.376, 1.319, 12.328], [-1.371, 6.732, 12.328], [-2.449, 0.386, 12.328], [-5.143, 2.439, 12.328], [-14.303, 2.252, 12.328], [-15.381, -4.094, 12.328], [-1.91, 3.559, 12.328], [-14.842, -0.921, 12.328], [-9.331, 3.098, 9.7], [-10.408, -3.248, 9.7], [-6.098, 4.218, 9.7], [-7.176, -2.128, 9.7], [-9.87, -0.075, 9.7], [-2.865, 5.338, 9.7], [-3.942, -1.008, 9.7], [-6.637, 1.045, 9.7], [-15.797, 0.858, 9.7], [-0.71, 0.112, 9.7], [-3.404, 2.165, 9.7], [-12.564, 1.978, 9.7], [-13.641, -4.368, 9.7], [-16.336, -2.315, 9.7], [-13.103, -1.195, 9.7], [-7.592, 2.824, 7.0], [-10.286, 4.878, 7.0], [-4.359, 3.944, 7.0], [-7.053, 5.998, 7.0], [-8.13, -0.349, 7.0], [-1.126, 5.064, 7.0], [-3.82, 7.118, 7.0], [-4.897, 0.771, 7.0], [-14.058, 0.584, 7.0], [-16.752, 2.638, 7.0], [-1.664, 1.891, 7.0], [-10.825, 1.704, 7.0], [-13.519, 3.758, 7.0], [-14.596, -2.589, 7.0], [-11.363, -1.469, 7.0]]}, "structure_after_dft": {"cell_A": [[-1.616, 8.4, 0.0], [-16.165, -5.6, 0.0], [0.0, 0.0, 31.095]], "symbols": ["W", "S", "Se", "W", "S", "Se", "W", "S", "Se", "W", "S", "Se", "W", "S", "Se", "W", "S", "Se", "W", "S", "Se", "W", "S", "Se", "W", "S", "Se", "W", "S", "Se", "W", "S", "Se", "W", "S", "Se", "W", "S", "Se", "W", "S", "Se", "W", "S", "Se", "W", "S", "Se", "In", "In", "In", "In", "In", "In", "In", "In", "In", "In", "In", "In", "In", "In", "In", "In", "In", "In", "In", "In", "In", "In", "In", "In", "In", "In", "In", "In", "In", "In", "In", "In", "In", "In", "In", "In", "In", "In", "In", "In", "In", "In", "In", "In", "In", "In", "In", "In", "In", "In", "In", "In", "In", "In", "In", "In", "In", "In", "In", "In", "In", "In", "In", "In", "In", "In", "In", "In", "In", "In", "In", "In", "In", "In", "In"], "positions_A": [[-32.536, -0.166, 22.399], [-32.538, 1.697, 20.853], [-32.535, 1.696, 24.1], [-34.15, 2.628, 22.402], [-34.156, 4.498, 20.876], [-34.147, 4.494, 24.107], [-29.303, -0.168, 22.407], [-29.297, 1.698, 20.873], [-29.311, 1.696, 24.109], [-30.922, 2.627, 22.399], [-30.916, 4.499, 20.875], [-30.925, 4.493, 24.106], [-32.536, 5.432, 22.404], [-32.534, 7.299, 20.872], [-32.538, 7.298, 24.104], [-26.072, -0.17, 22.42], [-26.066, 1.697, 20.888], [-26.075, 1.694, 24.124], [-27.688, 2.628, 22.418], [-27.683, 4.497, 20.894], [-27.693, 4.494, 24.121], [-29.304, 5.431, 22.415], [-29.3, 7.297, 20.88], [-29.31, 7.296, 24.116], [-24.454, 2.629, 22.428], [-24.454, 4.496, 20.9], [-24.455, 4.494, 24.131], [-26.069, 5.429, 22.428], [-26.068, 7.294, 20.894], [-26.074, 7.297, 24.127], [-21.22, 2.626, 22.428], [-21.227, 4.49, 20.894], [-21.215, 4.496, 24.126], [-22.837, 5.428, 22.43], [-22.837, 7.292, 20.896], [-22.834, 7.295, 24.131], [-24.452, 8.227, 22.428], [-24.454, 10.093, 20.899], [-24.453, 10.094, 24.13], [-17.987, 2.627, 22.415], [-17.994, 4.493, 20.878], [-17.981, 4.498, 24.109], [-19.605, 5.428, 22.416], [-19.61, 7.294, 20.882], [-19.595, 7.296, 24.115], [-21.221, 8.227, 22.425], [-21.224, 10.091, 20.892], [-21.214, 10.095, 24.125], [-12.954, -3.627, 17.74], [-16.006, -4.006, 17.732], [-11.393, 4.373, 17.681], [-11.839, -0.8, 17.647], [-16.555, 1.43, 17.726], [-6.467, -3.966, 17.659], [-8.569, -1.18, 17.667], [-13.498, 1.817, 17.714], [-5.2, -1.118, 17.706], [-6.641, 1.627, 17.765], [-9.881, 1.688, 17.909], [-1.928, -1.015, 17.853], [-3.384, 1.697, 17.711], [-4.832, 4.543, 17.697], [-1.521, 4.208, 17.714], [-12.809, 3.646, 14.909], [-13.887, -2.7, 14.909], [-9.576, 4.766, 14.909], [-10.654, -1.58, 14.909], [-13.348, 0.473, 14.909], [-6.343, 5.886, 14.909], [-7.421, -0.46, 14.909], [-10.115, 1.593, 14.909], [-3.11, 7.006, 14.909], [-4.188, 0.659, 14.909], [-6.882, 2.713, 14.909], [-16.042, 2.526, 14.909], [-0.955, 1.779, 14.909], [-3.649, 3.833, 14.909], [-16.581, -0.647, 14.909], [-11.07, 3.372, 12.324], [-12.148, -2.974, 12.324], [-7.837, 4.492, 12.324], [-8.915, -1.854, 12.324], [-11.609, 0.199, 12.324], [-4.604, 5.612, 12.324], [-5.682, -0.734, 12.324], [-8.376, 1.319, 12.324], [-1.371, 6.732, 12.324], [-2.449, 0.386, 12.324], [-5.143, 2.439, 12.324], [-14.303, 2.252, 12.324], [-15.381, -4.094, 12.324], [-1.91, 3.559, 12.324], [-14.842, -0.921, 12.324], [-9.331, 3.098, 9.748], [-10.408, -3.248, 9.748], [-6.098, 4.218, 9.748], [-7.176, -2.128, 9.748], [-9.87, -0.075, 9.748], [-2.865, 5.338, 9.748], [-3.942, -1.008, 9.748], [-6.637, 1.045, 9.748], [-15.797, 0.858, 9.748], [-0.71, 0.112, 9.748], [-3.404, 2.165, 9.748], [-12.564, 1.978, 9.748], [-13.641, -4.368, 9.748], [-16.336, -2.315, 9.748], [-13.103, -1.195, 9.748], [-7.592, 2.824, 7.087], [-10.286, 4.878, 7.087], [-4.359, 3.944, 7.087], [-7.053, 5.998, 7.087], [-8.13, -0.349, 7.087], [-1.126, 5.064, 7.087], [-3.82, 7.118, 7.087], [-4.897, 0.771, 7.087], [-14.058, 0.584, 7.087], [-16.752, 2.638, 7.087], [-1.664, 1.891, 7.087], [-10.825, 1.704, 7.087], [-13.519, 3.758, 7.087], [-14.596, -2.589, 7.087], [-11.363, -1.469, 7.087]]}}], "notes_on_the_results": {"notes": ["in the first cell, the contact's top atoms have rearranged, by up to 1.55 Å over the learned potential's relaxation and DFT's, while the slab's underside was held flat, so the barriers and the step in the vacuum level include any change that this makes in the contact", "in the first cell, the learned potential slid the contact's top layer out of its crystal's stacking, and DFT left it 0.7 Å out without trying the crystal's own, so the barriers and the step in the vacuum level include any change that this makes in the contact", "in the second cell, the contact's top atoms have rearranged, by up to 1.55 Å over the learned potential's relaxation and DFT's, while the slab's underside was held flat, so the barriers and the step in the vacuum level include any change that this makes in the contact", "in the second cell, the learned potential slid the contact's top layer out of its crystal's stacking, and DFT left it 0.6 Å out without trying the crystal's own, so the barriers and the step in the vacuum level include any change that this makes in the contact", "the sheet is polar, so its ionisation energy and affinity are those of the side that faces the contact; on the free sheet's far side the vacuum level differs from that side's by −0.71 eV, in r²SCAN+rVV10", "in the slab's own method the sheet's conduction edge lies at +0.04 eV from the Fermi level, so with 0.1 eV of smearing electrons enter that band and hold the Fermi level there; the electron barrier uses HSE06's edge with its spin–orbit shift, which lies at +0.14 eV from that one"]}, "run_times": ["starting structure from the learned potential PET-MAD, 2 runs (108 to 123 atoms): 182 to 192 s each on 16 vCPUs (AMD EPYC).", "r²SCAN+rVV10 relaxation in our DFT code, 2 runs (108 to 123 atoms): 395 to 548 s each on 60 vCPUs (AMD EPYC, Intel Xeon).", "r²SCAN+rVV10 single point in our DFT code, 2 runs (108 to 123 atoms): 102 to 159 s each on 60 vCPUs (AMD EPYC).", "r²SCAN+rVV10 single points on the whole and its two parts in our DFT code, 2 runs (108 to 123 atoms): 167 to 340 s each on 60 vCPUs (AMD EPYC, Intel Xeon).", "single point in r²SCAN+rVV10, in our DFT code, 2 runs (60 to 75 atoms): 59 to 150 s each on 16 vCPUs (AMD EPYC, Intel Xeon)."]}